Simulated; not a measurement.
{"formula": "YbRe3O12", "space_group": "P6_3/m", "property": "vacancy", "of": {"defect": "Yb vacancy", "charge": 0}, "method": {"name": "r²SCAN supercell, relaxed in a fixed cell", "program": "dft", "known_error": "In 25 pure metals the vacancy's energy was 0.3 eV from the measured one on average and up to 1.1 eV off, and five vacancies other than O's in compounds with a gap were 0.2 to 1.1 eV too low; no alloy or metallic compound was checked, and of magnetic compounds only two oxides, whose O vacancies were 0.3 and 0.9 eV too high."}, "notes": ["Only the neutral defect was calculated, though in a crystal with a gap a charged one may cost less.", "The values leave out spin–orbit coupling.", "The remaining notes are on the crystal's structure and ground state.", "r²SCAN binds trivalent Yb too weakly, by about 0.6 eV for each Yb atom beyond its usual error, and divalent YbCl₂ by 0.4, in our tests against measurement. It also puts Yb's filled 4f levels too high, which narrows the gap of a compound of divalent Yb or closes it.", "Beside the open 4f shell of trivalent Ce, Eu or Yb, the gap in r²SCAN usually opens at the 4f levels, and was 4 to 8 times too narrow in our tests on five oxides.", "With spin–orbit coupling a gap in r²SCAN is usually too narrow, so it needn't be nearer the real one than the gap without.", "r²SCAN can choose the wrong magnetic order, or give one to a crystal that really has none."], "caution": "The crystal's structure or ground state is in some doubt; see the notes after the results.", "values": {"formation_energy_with_its_atom_put_in_its_element_eV": null, "element_as": null, "change_of_net_moment_muB": null}, "structure": {"cell": {"a": 9.995, "c": 6.041}, "sites": [["Yb", "2c", "1/3", "2/3", 0.25], ["Re", "6h", 0.3969, 0.0922, 0.25], ["O", "6h", 0.1073, 0.4008, 0.25], ["O", "6h", 0.2754, 0.165, 0.25], ["O", "12i", 0.1576, 0.6427, 0.5169]], "relaxed_in": "r²SCAN", "starting_structure": "a calculated one from the Materials Project"}, "ground_state": {"method": "r²SCAN", "program": "dft", "energy_above_hull_meV_per_atom": 0, "magnetic_order": "ferromagnetic", "kind_of_order_is_decided_in_this_method": false}, "notes_on_the_results": {"notes": ["Its energy isn't settled. Of the 88 atoms over 5.1 Å away, it moves 8 by more than the 0.5 Å that is allowed. The largest such move is O's 1.03 Å, so the supercell may be too small for it, or the crystal unstable. With the atom put back, the supercell doesn't return to the crystal's state, but stays 7.30 eV above it. The electrons or holes that it frees crowd the bands of so small a supercell, which can make its energy far too high. In a supercell of 128 atoms that repeats every 11.7 Å, the calculation gave 12.01 eV for the vacancy, against fcc Yb (space group Fm-3m). That is after 1.29 eV was taken off, by an estimate, for electrons or holes that crowd the bands. Relaxed again without the vacancy, the supercell stays 7.30 eV above the undistorted crystal, so the vacancy is set against the undistorted one, with only 0.05 eV taken off for that. A lone vacancy's energy in this crystal may be very different, so nothing here counts as a value. A learned potential (PET-OMat) gave DFT its first guess. Eight further starting structures for DFT had a new bond between two of the vacancy's anions, or one anion moved into the empty site. One of the first kind gave the lowest form.", "The remaining notes are on the crystal's structure and ground state.", "The magnetic order is undecided, since the lowest states are too close to rank with confidence.", "A distortion to a lower symmetry shifts atoms by up to 0.02 Å, which is averaged out in the structure that is given.", "The ground state's band edges weren't searched for again with spin–orbit coupling, so its gap with that may be too wide."]}, "run_times": {"this_property": ["The learned potential PET-OMat, relaxations of a supercell with a vacancy (127 atoms, 1 defect position): 7.0 min on 16 vCPUs (AMD EPYC).", "r²SCAN relaxation in a fixed cell, 13 runs (9 k-points, spin-polarised): from 10 min (127 atoms, 10 steps) to 53 min (127 atoms, 49 steps) on 16 vCPUs (AMD EPYC), summing to 6.4 h.", "r²SCAN single point, 10 runs (spin-polarised): from 45 s (64 atoms, 18 k-points) to 19 min (128 atoms, 24 k-points) on 16 vCPUs (AMD EPYC), summing to 58 min.", "Together these used 120 vCPU-hours.", "Its runs, timed or not, include those on the perfect crystal, but not any shared ones behind its element's energy."]}}